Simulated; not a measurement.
{"material": "amorphous Sc₀.₈Ti₀.₂O₁.₆ on monolayer MoTe₂", "family": "amorphous insulators on monolayer channels", "design": {"channel": "MoTe2", "host": "Sc", "guest": "Ti", "share": 0.2, "nitrogen": 0}, "what": "one periodic stack of amorphous Sc₀.₈Ti₀.₂O₁.₆ and monolayer MoTe₂, with two interfaces", "formula": "Mo12Sc44Ti11H8O92Te24", "method": "A stack is periodic, with one perfect trigonal prismatic sheet of 12 formula units between the two faces of a film of the insulator. The film was melted and quenched alone by the learned potential PET-MAD, with every mass set to 25 u, and four hydrogens on each face, which extra anions balance (two H₂O in an oxide). Restraints kept it within 21 Å, the anions apart, and each hydrogen on an anion near its face. That potential, with D3's dispersion, laid the sheet on the film and set the stack's height. Then r²SCAN+rVV10 relaxed its atoms for up to about eight steps at Γ, and r²SCAN at one other k-point lined up the sheet and the film's middle by the potentials at their atoms. The insulator's edges are medians over 6 cells of the glass alone, which PET-MAD quenched and r²SCAN relaxed. They are from PBE0 with 1/ε∞ of exact exchange, in one snapshot of PET-MAD's zero-point and 300 K vibrations. The sheet is cut from the 2H crystal, as r²SCAN+rVV10 relaxes that. Its edges are the free sheet's in HSE06, each moved as spin–orbit coupling moves r²SCAN's. The code is our DFT code, but for the crystal, the spin–orbit shifts and the glass's ε∞, which are VASP's.", "check_against_measurements": {"summary": "This method failed its check, against 20 barriers for holes by photoemission on MoS₂ and WS₂ of one or more layers. A change of insulator was 1.31 eV off (root mean square), where 0.5 was allowed and predicting no change gives 1.28. The values were 1.0 eV off, and the worst, one each of TiO₂ and ZnO, 2.5 eV. Three changes of channel on silica were 0.95 eV off, against 0.57. Six conduction edges by internal photoemission were from 0.4 eV too low to 1.4 eV too high. These figures are from before hydrogen was tethered to the anions in the melt. The channel's gap, which the barrier for electrons subtracts, is unchecked, as are the density, the permittivity and the bonds.", "properties": {}}, "caveats": ["The barriers rest on the dipoles of the film's faces, which the potential and the assumed amount of hydrogen set, and the standard errors leave that out. The potential feels no long-range field, and nothing keeps a film unpolarised. So a stack's barriers are for the film's middle, between faces whose own can differ by 2 eV. An insulator that is grown on a sheet may meet it quite differently, and its screening of the sheet's gap isn't included.", "A stack has a gap if r²SCAN gives it over 0.3 eV at its one k-point. The others are averaged in, and the mean is unsound if they are the majority.", "By our own rule, a cell is partly crystallised if its cations' strongest Bragg peak is over half a perfect crystal's. Glassy ones have 0.15 to 0.4 of it, and some lie between.", "The hybrid's gaps of these glasses can miss those of real films by about 2 eV either way. Silica's is 9.9 eV against a measured 8.9 (Afanas'ev and Stesmans, 2000).", "The quick quench leaves defects in some films, such as molecules of water, or silicon with under four anions."], "this_stack": {"electron_barrier_ev": 1.529, "hole_barrier_ev": 2.633, "r2scan_gap_at_one_k_point_ev": 1.517}, "mean_of_all_stacks": {"electron_barrier_ev": 1.761, "hole_barrier_ev": 2.401, "percent_with_a_gap": 100.0}, "partly_crystallised": false, "strongest_bragg_peak_of_the_cations": 0.217, "closest_pair_across_without_hydrogen": {"atoms": "Te–O", "angstrom": 3.12}, "hydrogens_on_no_anion": 0, "quench_ps": 14.1, "structure_from_learned_potential": {"lattice_angstrom": [[12.271, 0.0, 0.0], [-6.135, 10.627, 0.0], [0.0, 0.0, 22.262]], "sites_fractional": [["Mo", 0.1908, 0.6506, 0.0785], ["Te", 0.861, 0.3173, 0.0009], ["Te", 0.8597, 0.3191, 0.1609], ["Mo", 0.3597, 0.9863, 0.0767], ["Te", 0.0248, 0.6512, 0.9973], ["Te", 0.0257, 0.6524, 0.1597], ["Mo", 0.1936, 0.1522, 0.078], ["Te", 0.8598, 0.821, 0.999], ["Te", 0.8593, 0.8184, 0.1581], ["Mo", 0.3585, 0.4843, 0.0783], ["Te", 0.0265, 0.1535, 0.9982], ["Te", 0.0279, 0.1518, 0.1597], ["Mo", 0.5276, 0.819, 0.0784], ["Te", 0.1917, 0.4841, 0.9981], ["Te", 0.1938, 0.4865, 0.1601], ["Mo", 0.5261, 0.3192, 0.0798], ["Te", 0.1919, 0.985, 0.9961], ["Te", 0.1951, 0.9859, 0.1577], ["Mo", 0.6932, 0.6518, 0.079], ["Te", 0.3605, 0.3182, 0.9975], ["Te", 0.3581, 0.3185, 0.1599], ["Mo", 0.8595, 0.9871, 0.0794], ["Te", 0.5276, 0.6518, 0.9979], ["Te", 0.5257, 0.6502, 0.1583], ["Mo", 0.6931, 0.1513, 0.0805], ["Te", 0.3589, 0.8169, 0.9983], ["Te", 0.3587, 0.82, 0.1567], ["Mo", 0.859, 0.4856, 0.0794], ["Te", 0.5294, 0.1537, 0.9986], ["Te", 0.524, 0.1503, 0.1597], ["Mo", 0.0271, 0.819, 0.0782], ["Te", 0.6919, 0.4859, 0.9989], ["Te", 0.693, 0.4858, 0.1606], ["Mo", 0.0279, 0.3191, 0.0802], ["Te", 0.6938, 0.9874, 0.9988], ["Te", 0.692, 0.9839, 0.1607], ["Ti", 0.6436, 0.9303, 0.4776], ["Ti", 0.0535, 0.5401, 0.6285], ["Sc", 0.3649, 0.1701, 0.7921], ["Sc", 0.4994, 0.5913, 0.6169], ["O", 0.7295, 0.839, 0.7703], ["O", 0.1279, 0.1361, 0.4762], ["O", 0.6229, 0.8594, 0.8681], ["O", 0.6043, 0.6656, 0.6941], ["Sc", 0.5761, 0.945, 0.3242], ["O", 0.7206, 0.9405, 0.6613], ["Sc", 0.947, 0.183, 0.6634], ["Sc", 0.6647, 0.7222, 0.846], ["O", 0.0993, 0.2563, 0.7406], ["O", 0.3622, 0.68, 0.4242], ["Sc", 0.2559, 0.315, 0.4518], ["O", 0.3037, 0.8803, 0.5945], ["Ti", 0.0762, 0.9143, 0.3495], ["O", 0.7491, 0.5754, 0.7402], ["O", 0.8143, 0.7902, 0.4789], ["O", 0.3756, 0.5629, 0.3067], ["O", 0.3276, 0.4953, 0.6563], ["O", 0.2478, 0.329, 0.3626], ["Ti", 0.8384, 0.2933, 0.8536], ["Sc", 0.8528, 0.0639, 0.3569], ["O", 0.2117, 0.7593, 0.4593], ["Sc", 0.7256, 0.3211, 0.5977], ["Ti", 0.6824, 0.0284, 0.5979], ["Sc", 0.8535, 0.9242, 0.5988], ["Sc", 0.8781, 0.6345, 0.5989], ["O", 0.1219, 0.826, 0.829], ["O", 0.2634, 0.3665, 0.8576], ["O", 0.01, 0.163, 0.3075], ["O", 0.373, 0.6584, 0.8783], ["O", 0.5547, 0.5706, 0.5332], ["O", 0.022, 0.9636, 0.5628], ["O", 0.1217, 0.2648, 0.6157], ["Sc", 0.0406, 0.4074, 0.7595], ["Sc", 0.0205, 0.7146, 0.4442], ["Sc", 0.2525, 0.3213, 0.6885], ["O", 0.7297, 0.1157, 0.3105], ["O", 0.1567, 0.3976, 0.4796], ["O", 0.2803, 0.7881, 0.7355], ["Ti", 0.3251, 0.6661, 0.3337], ["O", 0.373, 0.8503, 0.3508], ["O", 0.7329, 0.1334, 0.8589], ["O", 0.8669, 0.4747, 0.638], ["O", 0.4032, 0.9163, 0.8572], ["Sc", 0.2494, 0.0566, 0.4516], ["O", 0.5235, 0.3502, 0.3376], ["O", 0.2252, 0.6408, 0.6356], ["Sc", 0.8194, 0.2969, 0.3309], ["Ti", 0.3767, 0.8666, 0.432], ["O", 0.1842, 0.9235, 0.6803], ["O", 0.709, 0.31, 0.3959], ["O", 0.8258, 0.3232, 0.524], ["O", 0.4089, 0.0356, 0.4514], ["O", 0.9194, 0.245, 0.399], ["O", 0.4256, 0.4899, 0.4333], ["O", 0.0807, 0.5082, 0.5531], ["Sc", 0.1591, 0.5627, 0.4591], ["O", 0.653, 0.3088, 0.6898], ["Sc", 0.4681, 0.2525, 0.6643], ["O", 0.8786, 0.1061, 0.5735], ["O", 0.3145, 0.3411, 0.5454], ["O", 0.4713, 0.755, 0.6537], ["O", 0.7666, 0.1892, 0.6416], ["O", 0.5914, 0.9617, 0.7573], ["O", 0.0002, 0.7217, 0.5347], ["Ti", 0.3513, 0.524, 0.8313], ["Sc", 0.4912, 0.3692, 0.5306], ["Sc", 0.7087, 0.491, 0.3529], ["O", 0.3821, 0.2437, 0.4579], ["O", 0.9818, 0.845, 0.7492], ["O", 0.0121, 0.5599, 0.7482], ["O", 0.3652, 0.6099, 0.544], ["Sc", 0.8048, 0.4309, 0.4643], ["O", 0.0488, 0.7503, 0.3496], ["Sc", 0.0977, 0.2116, 0.8268], ["O", 0.4709, 0.7856, 0.2749], ["O", 0.5178, 0.5501, 0.8167], ["O", 0.8406, 0.135, 0.7435], ["O", 0.1993, 0.6731, 0.279], ["O", 0.673, 0.0852, 0.5198], ["Ti", 0.4678, 0.8141, 0.8394], ["O", 0.9273, 0.9323, 0.3752], ["Sc", 0.5192, 0.2486, 0.4068], ["Sc", 0.1321, 0.868, 0.5861], ["O", 0.9899, 0.531, 0.4289], ["O", 0.4282, 0.1061, 0.7251], ["Sc", 0.4361, 0.0377, 0.5453], ["O", 0.0422, 0.6973, 0.6462], ["O", 0.8256, 0.5987, 0.4233], ["O", 0.6116, 0.411, 0.4567], ["O", 0.5258, 0.2325, 0.5762], ["O", 0.4099, 0.3243, 0.7432], ["O", 0.2328, 0.5074, 0.7729], ["O", 0.9465, 0.037, 0.8429], ["O", 0.4608, 0.7183, 0.772], ["Sc", 0.2059, 0.4317, 0.5708], ["O", 0.5705, 0.9611, 0.4127], ["Sc", 0.1002, 0.7545, 0.738], ["Sc", 0.7126, 0.6073, 0.4878], ["O", 0.0783, 0.9001, 0.4422], ["O", 0.7775, 0.3962, 0.8824], ["Sc", 0.9951, 0.8941, 0.8366], ["Sc", 0.8048, 0.7564, 0.7161], ["Sc", 0.739, 0.7816, 0.3844], ["Sc", 0.6908, 0.1565, 0.7258], ["Sc", 0.8203, 0.4629, 0.7256], ["Sc", 0.3771, 0.7678, 0.5828], ["O", 0.5285, 0.0061, 0.6256], ["O", 0.6664, 0.8811, 0.5564], ["Sc", 0.4346, 0.4556, 0.3449], ["Sc", 0.1751, 0.1491, 0.5699], ["O", 0.9927, 0.3925, 0.2966], ["O", 0.1739, 0.0919, 0.7968], ["O", 0.2329, 0.036, 0.3604], ["O", 0.0495, 0.9554, 0.2715], ["Sc", 0.315, 0.6445, 0.7101], ["Sc", 0.0892, 0.3403, 0.3494], ["O", 0.0307, 0.3955, 0.6687], ["Sc", 0.8688, 0.1964, 0.4947], ["O", 0.9992, 0.3189, 0.8438], ["Sc", 0.0278, 0.568, 0.3274], ["O", 0.8303, 0.7532, 0.8589], ["O", 0.2598, 0.17, 0.6566], ["Ti", 0.6005, 0.8341, 0.7143], ["O", 0.839, 0.4777, 0.3076], ["Sc", 0.3592, 0.9397, 0.6846], ["O", 0.6022, 0.7623, 0.4467], ["O", 0.8222, 0.7526, 0.6278], ["Sc", 0.9617, 0.9604, 0.4693], ["O", 0.1689, 0.5352, 0.368], ["O", 0.4694, 0.1785, 0.8584], ["Sc", 0.5614, 0.5013, 0.733], ["Sc", 0.78, 0.0157, 0.8128], ["O", 0.8156, 0.0189, 0.4525], ["O", 0.9627, 0.0208, 0.6709], ["O", 0.2671, 0.0442, 0.5454], ["Sc", 0.1081, 0.0241, 0.7102], ["O", 0.8225, 0.3251, 0.7728], ["Ti", 0.457, 0.628, 0.4723], ["O", 0.6403, 0.6097, 0.3501], ["O", 0.5158, 0.4341, 0.6402], ["O", 0.7044, 0.8922, 0.3345], ["O", 0.7473, 0.4969, 0.5462], ["O", 0.458, 0.8732, 0.5096], ["H", 0.5092, 0.7379, 0.2617], ["H", 0.057, 0.1222, 0.2958], ["H", 0.9624, 0.9147, 0.2596], ["H", 0.226, 0.7613, 0.2757], ["H", 0.1988, 0.8424, 0.8489], ["H", 0.4435, 0.0081, 0.8597], ["H", 0.8232, 0.4867, 0.8847], ["H", 0.5507, 0.2392, 0.8737]]}, "structure_after_r2scan": {"lattice_angstrom": [[12.271, 0.0, 0.0], [-6.135, 10.627, 0.0], [0.0, 0.0, 22.262]], "sites_fractional": [["Mo", 0.2271, 0.6657, 0.0773], ["Te", 0.8967, 0.3349, 0.9989], ["Te", 0.8975, 0.3376, 0.1556], ["Mo", 0.3987, 0.0093, 0.0764], ["Te", 0.0665, 0.6711, 0.9946], ["Te", 0.0627, 0.67, 0.1578], ["Mo", 0.2293, 0.1664, 0.0768], ["Te", 0.9026, 0.8409, 0.9985], ["Te", 0.8981, 0.8357, 0.1539], ["Mo", 0.3972, 0.5069, 0.0762], ["Te", 0.0669, 0.1715, 0.9952], ["Te", 0.0681, 0.1724, 0.1588], ["Mo", 0.5709, 0.838, 0.0768], ["Te", 0.2294, 0.5028, 0.9957], ["Te", 0.2311, 0.5034, 0.159], ["Mo", 0.5698, 0.3385, 0.0776], ["Te", 0.2333, 0.0049, 0.9939], ["Te", 0.2336, 0.0044, 0.1592], ["Mo", 0.7281, 0.6667, 0.0762], ["Te", 0.3996, 0.3368, 0.9975], ["Te", 0.3981, 0.3379, 0.1565], ["Mo", 0.9003, 0.0102, 0.0775], ["Te", 0.5662, 0.6711, 0.9946], ["Te", 0.5651, 0.6695, 0.1573], ["Mo", 0.7273, 0.1646, 0.078], ["Te", 0.3992, 0.8376, 0.999], ["Te", 0.3985, 0.839, 0.1554], ["Mo", 0.8967, 0.5085, 0.076], ["Te", 0.5674, 0.1714, 0.9963], ["Te", 0.5645, 0.1702, 0.1594], ["Mo", 0.0724, 0.839, 0.0766], ["Te", 0.73, 0.5054, 0.9956], ["Te", 0.7322, 0.5054, 0.159], ["Mo", 0.0692, 0.3369, 0.0771], ["Te", 0.7339, 0.0051, 0.9958], ["Te", 0.7321, 0.0027, 0.1599], ["Ti", 0.6322, 0.921, 0.477], ["Ti", 0.0483, 0.5385, 0.6304], ["Sc", 0.3571, 0.1635, 0.7914], ["Sc", 0.4962, 0.5865, 0.6186], ["O", 0.718, 0.8435, 0.77], ["O", 0.1188, 0.1293, 0.4818], ["O", 0.6079, 0.8638, 0.8661], ["O", 0.5973, 0.6613, 0.697], ["Sc", 0.5604, 0.9285, 0.3197], ["O", 0.7139, 0.9294, 0.6564], ["Sc", 0.94, 0.1785, 0.6646], ["Sc", 0.6445, 0.7212, 0.8463], ["O", 0.0878, 0.2559, 0.7417], ["O", 0.3656, 0.6779, 0.4189], ["Sc", 0.2442, 0.3094, 0.4556], ["O", 0.3095, 0.878, 0.5986], ["Ti", 0.0681, 0.9145, 0.3502], ["O", 0.739, 0.5654, 0.7454], ["O", 0.8276, 0.8236, 0.5179], ["O", 0.3159, 0.5183, 0.3048], ["O", 0.3246, 0.49, 0.6574], ["O", 0.2263, 0.3068, 0.3669], ["Ti", 0.8277, 0.2888, 0.8532], ["Sc", 0.8389, 0.0557, 0.3544], ["O", 0.2004, 0.7504, 0.4538], ["Sc", 0.721, 0.3124, 0.6007], ["Ti", 0.6802, 0.0205, 0.5964], ["Sc", 0.8599, 0.9155, 0.6015], ["Sc", 0.8781, 0.6383, 0.5982], ["O", 0.1167, 0.8262, 0.8308], ["O", 0.2532, 0.3589, 0.8597], ["O", 0.9954, 0.1598, 0.305], ["O", 0.3635, 0.6525, 0.8788], ["O", 0.546, 0.568, 0.5324], ["O", 0.0418, 0.9681, 0.5809], ["O", 0.1179, 0.2619, 0.6172], ["Sc", 0.0334, 0.4033, 0.7606], ["Sc", 0.011, 0.7188, 0.4451], ["Sc", 0.2438, 0.3175, 0.6915], ["O", 0.7122, 0.106, 0.3149], ["O", 0.1469, 0.3936, 0.4833], ["O", 0.2763, 0.7793, 0.7358], ["Ti", 0.3035, 0.6471, 0.3332], ["O", 0.3608, 0.845, 0.3446], ["O", 0.7184, 0.1297, 0.8539], ["O", 0.8602, 0.4753, 0.6366], ["O", 0.385, 0.9143, 0.8526], ["Sc", 0.2421, 0.0527, 0.4536], ["O", 0.5045, 0.3361, 0.3387], ["O", 0.2228, 0.6295, 0.6323], ["Sc", 0.801, 0.2867, 0.339], ["Ti", 0.3664, 0.8614, 0.4262], ["O", 0.192, 0.9232, 0.6851], ["O", 0.6904, 0.2781, 0.4084], ["O", 0.8121, 0.3183, 0.524], ["O", 0.4027, 0.032, 0.4465], ["O", 0.9126, 0.2406, 0.3996], ["O", 0.4145, 0.48, 0.4298], ["O", 0.0662, 0.5039, 0.5539], ["Sc", 0.1349, 0.5536, 0.464], ["O", 0.6503, 0.3056, 0.69], ["Sc", 0.4641, 0.252, 0.6629], ["O", 0.8666, 0.0925, 0.5706], ["O", 0.3147, 0.3437, 0.5465], ["O", 0.4641, 0.7486, 0.654], ["O", 0.7664, 0.1868, 0.641], ["O", 0.5666, 0.9599, 0.7447], ["O", 0.0055, 0.7287, 0.5353], ["Ti", 0.341, 0.5155, 0.833], ["Sc", 0.4946, 0.3751, 0.5257], ["Sc", 0.6789, 0.4901, 0.3581], ["O", 0.3756, 0.2402, 0.4597], ["O", 0.9796, 0.8425, 0.7488], ["O", 0.0094, 0.5587, 0.7468], ["O", 0.3573, 0.6051, 0.5394], ["Sc", 0.7839, 0.426, 0.4677], ["O", 0.0399, 0.7514, 0.3501], ["Sc", 0.0899, 0.2077, 0.8277], ["O", 0.4627, 0.7485, 0.2848], ["O", 0.5072, 0.5468, 0.8176], ["O", 0.8264, 0.1247, 0.7433], ["O", 0.1808, 0.6612, 0.2815], ["O", 0.6638, 0.075, 0.516], ["Ti", 0.4494, 0.8082, 0.8403], ["O", 0.9101, 0.9224, 0.3768], ["Sc", 0.5074, 0.2352, 0.4069], ["Sc", 0.1385, 0.8685, 0.5907], ["O", 0.9642, 0.5328, 0.4327], ["O", 0.4318, 0.1086, 0.7251], ["Sc", 0.436, 0.0335, 0.5434], ["O", 0.0427, 0.697, 0.6472], ["O", 0.8028, 0.6452, 0.4176], ["O", 0.6085, 0.4145, 0.449], ["O", 0.5273, 0.238, 0.5743], ["O", 0.4022, 0.3199, 0.7443], ["O", 0.2291, 0.5009, 0.7725], ["O", 0.94, 0.0333, 0.8448], ["O", 0.457, 0.7201, 0.773], ["Sc", 0.2017, 0.4323, 0.5732], ["O", 0.5539, 0.9303, 0.4087], ["Sc", 0.1006, 0.7556, 0.739], ["Sc", 0.7169, 0.6494, 0.4938], ["O", 0.0654, 0.9018, 0.4429], ["O", 0.7511, 0.3804, 0.8772], ["Sc", 0.9881, 0.8916, 0.8363], ["Sc", 0.7961, 0.7486, 0.7255], ["Sc", 0.7219, 0.761, 0.3676], ["Sc", 0.682, 0.1548, 0.7244], ["Sc", 0.8162, 0.4614, 0.7258], ["Sc", 0.3797, 0.7646, 0.5801], ["O", 0.5338, 0.0156, 0.6227], ["O", 0.624, 0.8596, 0.5547], ["Sc", 0.4042, 0.4307, 0.34], ["Sc", 0.1802, 0.1505, 0.5733], ["O", 0.9723, 0.3889, 0.3002], ["O", 0.1655, 0.0903, 0.7938], ["O", 0.2254, 0.0327, 0.3626], ["O", 0.0462, 0.9674, 0.2736], ["Sc", 0.3106, 0.6388, 0.7096], ["Sc", 0.0803, 0.3392, 0.3462], ["O", 0.0235, 0.3925, 0.6695], ["Sc", 0.854, 0.1909, 0.4916], ["O", 0.9881, 0.3111, 0.844], ["Sc", 0.0069, 0.5602, 0.3321], ["O", 0.8133, 0.7518, 0.8474], ["O", 0.2595, 0.1699, 0.6583], ["Ti", 0.5932, 0.8341, 0.7132], ["O", 0.8146, 0.4675, 0.3239], ["Sc", 0.3705, 0.9383, 0.6884], ["O", 0.6171, 0.7425, 0.4449], ["O", 0.8232, 0.748, 0.6382], ["Sc", 0.9506, 0.9655, 0.4681], ["O", 0.1461, 0.5281, 0.375], ["O", 0.4562, 0.1754, 0.8608], ["Sc", 0.5541, 0.4962, 0.7351], ["Sc", 0.7772, 0.0153, 0.8147], ["O", 0.8026, 0.0132, 0.45], ["O", 0.9556, 0.0235, 0.6765], ["O", 0.2718, 0.0409, 0.5452], ["Sc", 0.1019, 0.0173, 0.7078], ["O", 0.8233, 0.3242, 0.7711], ["Ti", 0.4513, 0.62, 0.4679], ["O", 0.6045, 0.5946, 0.3312], ["O", 0.5166, 0.435, 0.6424], ["O", 0.6982, 0.8854, 0.3253], ["O", 0.7456, 0.5152, 0.5406], ["O", 0.4421, 0.871, 0.5055], ["H", 0.5064, 0.7035, 0.2754], ["H", 0.0421, 0.118, 0.2932], ["H", 0.9603, 0.9295, 0.2596], ["H", 0.2084, 0.7502, 0.2801], ["H", 0.1957, 0.848, 0.8504], ["H", 0.4303, 0.0045, 0.862], ["H", 0.7808, 0.4689, 0.8814], ["H", 0.5403, 0.2348, 0.8743]]}, "definitions": "The barrier for holes is the channel's valence edge less the insulator's, and that for electrons is the insulator's conduction edge less the channel's. By our own rule, the glass's valence edge passes over one filled level for every 20 anions, which in oxides usually puts it 0.2 to 0.7 eV under the highest, and with nitrogen can put it further. Its conduction edge passes over up to as many empty levels that are spread over fewer than ten atoms.", "run_times": ["r²SCAN and HSE06 on the channel in our DFT code, 2 runs (3 to 12 atoms): 17 to 235 s each on 16 vCPUs (AMD EPYC, Intel Xeon).", "melt, quench and vibrations of the glass with PET-MAD, 6 runs (104 atoms): 1,713 to 5,032 s each on 4 vCPUs (AMD EPYC).", "r²SCAN relaxation of the glass in our DFT code, 6 runs (104 atoms): 136 to 363 s each on 16 vCPUs (AMD EPYC).", "levels of the glass in our DFT code, once with HSE06 and twice with dielectric-dependent PBE0, 6 runs (104 atoms): 237 to 515 s each on 16 vCPUs (AMD EPYC, Intel Xeon).", "melt and quench of the film with PET-MAD, 16 runs (155 atoms): 1,728 to 3,609 s each on 4 vCPUs (AMD EPYC).", "relaxation of the sheet on the film with PET-MAD and D3, 16 runs (191 atoms): 370 to 751 s each on 4 vCPUs (AMD EPYC, Intel Xeon).", "r²SCAN+rVV10 relaxation of the stack in our DFT code, 16 runs (191 atoms): 115 to 387 s each on 16 vCPUs (AMD EPYC, Intel Xeon)."]}